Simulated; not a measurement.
{"formula": "Y2W3O12", "space_group": "Pbcn", "property": "point defect", "of": {"defect": "interstitial H"}, "method": {"name": "DD-RSH-CAM supercell at one k-point, with the atoms held where r²SCAN left them after a search in PBEsol, and corrected for its size", "program": "VASP 6.6.1, with our DFT code for the band gap and the permittivities, and pydefect 0.10.1 for the correction", "known_error": "Hydrogen's levels were 0.13 eV from measured ones on average in eight semiconductors, though in wide gaps it came out deep where a shallow state is also seen."}, "notes": ["Charges from +1 to −1 were calculated, in a supercell of 68 atoms whose images lie 10.1 Å apart. There, at one mean-value k-point, away from Γ, VASP relaxed eleven defect structures with PBEsol, and then, with r²SCAN, the best at each charge that the defect held. A relaxation stops, often at its first step in the second functional, once it is predicted to gain under 4 meV more in the first or 8 meV in the second, and that gain is counted. One that runs out of steps may have up to 50 meV left. The size correction (after Kumagai and Oba) uses a static permittivity of 5.9 to 6.3 by axis.", "Only its likeliest places were calculated, so a lower one may have been missed. Only the nearest neighbours are listed, so longer bonds may be left out.", "The remaining notes are on the crystal's structure and ground state.", "A real form can lie above another if it is made at high pressure or temperature. DFT can also misrank two forms, as r²SCAN puts rutile above anatase, and hcp Co above bcc.", "In a wide-gap oxide of Ti, V, Nb, Ta, Mo or W, the gap in r²SCAN is typically 0 to 15% below the measured edge of absorption, by our tests."], "caution": "Some of these results are doubtful; see the notes after them.", "values": {"host_band_gap_eV": 8.95, "stable_charges": [1, 0, -1], "transition_levels": [{"charges": "+1/0", "above_valence_band_eV": 5.97, "below_conduction_band_eV": 2.98}, {"charges": "0/-1", "above_valence_band_eV": 7.0, "below_conduction_band_eV": 1.95}]}, "structure": {"cell": {"a": 14.05, "b": 10.05, "c": 10.158}, "sites": [["Y", "8d", 0.1179, 0.2508, 0.032], ["W", "4c", 0, 0.5256, 0.25], ["W", "8d", 0.143, 0.1085, 0.3844], ["O", "8d", 0.0329, 0.1802, 0.431], ["O", "8d", 0.0616, 0.3727, 0.8646], ["O", "8d", 0.0831, 0.4232, 0.1662], ["O", "8d", 0.139, 0.0658, 0.9121], ["O", "8d", 0.1627, 0.1394, 0.2145], ["O", "8d", 0.236, 0.18, 0.4794]], "relaxed_in": "r²SCAN", "starting_structure": "a calculated one from the Materials Project"}, "ground_state": {"method": "r²SCAN", "program": "our DFT code", "energy_above_hull_meV_per_atom": 17, "magnetic_order": "none"}, "notes_on_the_results": {"notes": ["VASP then ran DD-RSH-CAM on three of the defect's structures and on the perfect cell, with the atoms held. Those are the states that were stable in r²SCAN or might become so, and the hybrid hasn't tested any other charge. The valence-band top is the perfect cell's highest level, moved by r²SCAN's step from its k-point to the true top, and the gap of 8.9 eV is DD-RSH-CAM's by our DFT code. These values leave out spin–orbit coupling, which narrows the ground state's gap by 0.02 eV. DD-RSH-CAM's share of exact exchange falls from 100% at short range to 38% at long range, which is the inverse of the crystal's electronic permittivity, and is half way between at 0.4 Å. Where a band edge is made of d levels whose shell isn't full, DD-RSH-CAM's gap can be far too wide: by 1 to 3 eV in the monoxides from MnO to NiO (Liu et al., 2020, J. Phys.: Condens. Matter 32, 015502). In our tests it is 0.7 eV too wide in TiO₂, whose shell is empty, and in LiCoO₂, whose cobalt has no moment, it is 6.5 eV where HSE06 gives 4.2.", "As the Fermi level rises through the gap, the defect's charge goes from +1 to 0, then −1. (+1/0) lies 5.97 eV above the valence-band top and 2.98 eV below the conduction-band bottom. (0/−1) lies 7.00 eV above the valence-band top and 1.95 eV below the conduction-band bottom.", "Counting from the valence-band top, the study from r²SCAN's energies, in HSE06's gap of 6.2 eV, has (+1/−1) at 4.34 eV. That puts (+1/−1) 1.81 eV below HSE06's conduction-band bottom.", "At a charge of +1, it has 1 O at 1.02 Å. At a charge of 0, with one unpaired electron and 89% of the atoms' spin on one W, it has 1 O at 0.99 Å. At a charge of −1, it has 1 W at 1.89 Å, 1 Y at 2.22 Å and 1 O at 2.29 Å, and one O atom has moved 0.9 Å away from it.", "At a charge of 0, DD-RSH-CAM leaves a force of 1.4 eV/Å, net of any in the perfect cell, on an atom, so that state might gain up to some tenths of an eV by relaxing.", "The remaining notes are on the crystal's structure and ground state.", "The crystal lies 17 meV per atom above another structure of this formula, one built by analogy in space group C2/c."]}, "run_times": {"this_property": ["Our DFT code, r²SCAN DFPT permittivity and Born charges with their ground state (68 atoms, 8 k-points, further k-points of its own for the field's response): 88 s on 16 vCPUs (AMD EPYC).", "Our DFT code, RPA@r²SCAN dielectric matrix at one q-point with its ground state (68 atoms, 1 k-point, 5,984 empty bands, 100 eV screening cutoff): 14 min on 16 vCPUs (AMD EPYC).", "Our DFT code, DD-RSH-CAM single point (68 atoms, 4 k-points): 8.3 min on 32 vCPUs (AMD EPYC).", "Our DFT code, DD-RSH-CAM's screened stand-in single point with band energies (68 atoms, 4 k-points, bands at 3 k-points): 16 min on 32 vCPUs (AMD EPYC).", "Our DFT code, r²SCAN single point (68 atoms, 8 k-points): 15 s on 16 vCPUs (AMD EPYC).", "Our DFT code, HSE06 single point with band energies (68 atoms, 4 k-points, bands at 3 k-points): 12 min on 32 vCPUs (AMD EPYC).", "Our DFT code, r²SCAN single point with band energies (68 atoms, 18 k-points, bands at 4 k-points): 21 s on 16 vCPUs (AMD EPYC).", "Our DFT code, r²SCAN DFPT Γ-point phonons, permittivity and Born charges with their ground state (68 atoms, 8 k-points, further k-points of its own for the field's response): 7.8 min on 16 vCPUs (AMD EPYC).", "pydefect, finite-size charge corrections, 13 runs: 2 to 4 s each on 4 vCPUs (Intel Xeon), summing to 42 s.", "Its runs, timed or not, include those on the perfect crystal, and the semilocal search for the defect's structures."]}}